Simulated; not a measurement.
{"formula": "ZrTa2N4", "space_group": "Cmcm", "property": "optical response and colour of a metal", "method": {"name": "r²SCAN", "program": "dft", "known_error": "In our tests on 21 metals, its reflectance near 633 nm missed the measured one by 4 percentage points in the median, but by 19 to 28 in copper, TiN and AuAl₂, and in an earlier test by 38 in VN."}, "notes": ["The spectrum is that of independent particles, without local fields or spin–orbit coupling. The free electrons' damping isn't calculated, but taken as 0.1 eV. The transitions between bands are smeared by 0.1 eV, and their lifetimes, which would smooth peaks and dips, are left out.", "A reflectance is a flat surface's at normal incidence, and the colour is that of its mirror reflection in daylight. They and ε are means over polarisations. The film is free-standing and has that mean ε, and the sunlight is AM1.5G. The sphere is far smaller than the wavelength, and a value for a range is a mean over photon energy. The dip is the lowest clear local minimum from 390 to 750 nm, and its place is only rough.", "The lowest plasmon is taken as the first energy at which ε₁ rises through zero with an ε₂ under 2, or under 5 if that zero is sharp. The strongest peak of energy loss can lie far higher. Over 8 eV ε₁ often grazes zero, so the plasmon can be many eV wide, and another zero could have counted. Its energy hasn't been tested against measurement."], "values": {"unscreened_plasma_energy_of_free_electrons_eV": 3.45, "least_unscreened_plasma_energy_over_polarisations_eV": 2.55, "polarisation_of_plasmon_and_onset": "along a", "lowest_plasmon_eV": 15.9, "interband_onset_eV": null, "reflectance_percent": {"450 nm": 21, "550 nm": 31, "633 nm": 37, "650 nm": 38}, "permittivity_at_633_nm": {"ε1": 1.1, "ε2": 7.1}, "dip_in_reflectance": {"wavelength_nm": 460, "reflectance_percent": 21}, "interband_ε2": {"0.5 eV": 31, "0.75 eV": 16, "1 eV": 15, "1.25 eV": 17, "1.5 eV": 15, "2 eV": 6.8, "3 eV": 3.3, "5 eV": 8.5}, "colour_CIELAB": {"L*": 62, "a*": 3, "b*": 14, "C*": 14}, "sunlight_absorbed_by_an_opaque_piece_percent": 57, "daylight_through_a_10_nm_film_percent": 56, "width_of_hyperbolic_range_eV": 0.0, "absorption_of_a_small_sphere_in_water_um2_per_um3": {"400 to 700 nm": 15, "700 to 1350 nm": 10}, "mean_interband_ε2_from_800_to_2500_nm": 17}, "structure": {"cell": {"a": 3.027, "b": 10.075, "c": 10.265}, "sites": [["Zr", "4c", 0, 0.1244, 0.25], ["Ta", "8f", 0, 0.3717, 0.0717], ["N", "4a", 0, 0, 0], ["N", "4c", 0, 0.4628, 0.25], ["N", "8f", 0, 0.2738, 0.6183]], "relaxed_in": "r²SCAN", "starting_structure": "a calculated one from the Alexandria database"}, "ground_state": {"method": "r²SCAN", "program": "dft", "energy_above_hull_meV_per_atom": 35, "magnetic_order": "none"}, "notes_on_the_results": {"notes": ["The free electrons' plasma energy is 3.45 eV (4.2 along a, 2.6 along b and 3.4 along c). The plasmon is given for light polarised along a, where the crystal conducts best. That polarisation's ε₁ first rises through zero at 2.25 eV, but with an ε₂ of 5.2 that is too damped to count as a plasmon. The lowest zero that is sharp, or has little loss, is the plasmon at 15.90 eV.", "Up to 8 eV, the mean ε₂ of the transitions between bands has a local peak of 12 at 4.1 eV. For light polarised along a, the ε₂ of the transitions between bands is already over 1 at 0.3 eV, the lowest energy that is looked at, so no onset is given. A clear window, in which it stays under 1 just above the plasmon, is looked for only where the plasmon lies under 5 eV.", "At 633 nm, by axis, ε is −3.8 + 7.7i along a, 2.5 + 9.7i along b and 4.6 + 4.0i along c. Depending on the polarisation, it reflects 51% along a, 38% along b and 21% along c, a contrast of 30 points.", "Between 0.5 and 5 eV, a small sphere of it in water absorbs with its most prominent peak at 2.36 eV, where its cross-section for each volume is 20 μm² per μm³ and ε is 0.91 + 4.4i for the polarisation that absorbs most. By 5 eV that cross-section has risen further, to 34. The sphere's plasmon needs ε₁ near −3.5 and a small ε₂.", "From 0.55 eV to 2.24 eV, ε₁ is negative for one polarisation and positive for another. But to count as hyperbolic it has to be larger in size than ε₂ in both, and no such range is 0.05 eV wide. Within that stretch it comes nearest at 0.92 eV, where ε is −7.5 + 20i along a, 13 + 18i along b and −12 + 9.7i along c."]}, "run_times": {"this_property": ["r²SCAN single point with independent-particle optics (14 atoms, 450 k-points, 82 empty bands): 80 min on 4 vCPUs (Intel Xeon 6975P-C)."]}}